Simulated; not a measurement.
{"series": "Guests put into the same voids of amorphous Ru₈₀P₂₀, in which only the guest changes", "guest": "Na", "host": "amorphous Ru₈₀P₂₀", "what": "One extra Na atom, put in turn into each cell's roomiest void and the roomiest that lies 4.5 Å or more from that, and the lowest way that was found out of the place in which it comes to rest. That can be the site of a host atom, which it has pushed away. These are single hops, often uphill or with neighbours moving too, and not a path across the film.", "method": "Plane-wave PAW DFT in our DFT code, in neutral cells at the host's own lattice, with a Gaussian smearing of 0.1 eV and no vibrational terms. r²SCAN relaxed the atoms to about 0.025 eV/Å, and ran climbing-image elastic bands to 0.06, at the one k-point (¼, ¼, ¼) and without the program's default test that a top has only one unstable direction. Its energies are single points with a search for lower electronic states, on a shifted 2×2×2 mesh, with a smooth cutoff centred on 510 eV, and are extrapolated to no smearing. PBEsol and RPBE have the same structures, scaled to the host's volume in that functional, with no relaxation or search of their own, so a very low barrier can come out negative. They start from r²SCAN's state, or for a foreign guest from V to Ni afresh, with a moment on it.", "search": "The learned potential PET-MAD-S 1.6 let the guest fall, up to six times, to any lower state that it found within 2 Å or behind a barrier under 0.3 eV. It then pulled it in up to 16 directions until it rested in a well 2 Å or more away, and relaxed up to six of those paths. r²SCAN ran up to four of the lowest. From r²SCAN's start, another learned potential then made bands to up to 32 points around the guest, and r²SCAN ran up to three of the lowest. Where r²SCAN met a lower start, both searches proposed again from there, for up to six rounds in all. r²SCAN's lowest band from the last start that moves the guest 1.8 Å or more is given, with any that ends in a well preferred.", "definitions": "The solution energy is the cell's with the guest, less the host's and that of an atom of the guest's element. Where the host relaxed to a lower state once the guest was taken out, that state is the reference (host_settled_by_eV). The barrier is the path's top over its start, and the top over the element is the sum of those two. Any settling of the glass along the path counts in its top and end. An element's reference is its crystal, relaxed in each functional: body-centred cubic Na. A rate is (kT/h) exp(−barrier/kT), with that prefactor assumed, for a guest that is already at the start. It ignores the hop back, and so is no rate of diffusion. Neighbours lie within 0.45 Å of the sum of the two covalent radii. Charges and volumes are Bader's, and are null where the program warned of unstable basins at or beside the guest, and for Be, whose charges proved erratic. Moments are Hirshfeld's, and in a host that is otherwise no magnet a small one on the cell alone may be an artefact. atoms_near lists those within 3.6 Å of the guest, by their x, y and z from it in Å. band is at the one k-point, and gives each image's distance of the guest from its start in Å, and its energy in eV. Of the other bands, an unfinished one was usually stopped as too high, so its top is no saddle, and one to no well ends under 0.05 eV below its top. band's_warnings are the program's own codes. estimated_change_at_a_relaxed_volume_eV comes from the pressures and the bulk modulus, and isn't included in any value.", "lab_check": "This missed its check. In 16 scored cases in Pd–Cu–Si and Fe–Ni–B glasses, the main method's mean barrier was on average 58% from the measured activation energy of diffusion (as tabulated by Faupel et al., Rev. Mod. Phys., 2003), and too low in all, where our mark was 25%. So these single hops' barriers and rates shouldn't be taken for those of long-range diffusion. Changes between guests in one glass were off by a mean of 0.84 eV, or 95% of their measured size, and 29 of the 45 over 0.3 eV had the right sign. No solution energy was checked.", "known_errors": "Sites differ, so in nitrides and carbides a case's mean solution energy has a standard error of about 0.24 eV (34% of its typical size), and its mean barrier one of 0.23 eV (18%). In other hosts those are 0.16 eV (26%) and 0.18 eV (16%). A missed path leaves a barrier too high, and a missed site leaves a solution energy too high and usually its barrier too low. A settling of the glass that no run exposed counts as binding, and leaves a solution energy too low. The later rounds of the search lowered the first round's top by over 0.1 eV in 161 of 791 voids. In 5% of hops the motion across the top is chiefly the host's, so the barrier of the guest's own step may differ. In 15 cases, a search twice as hard from another seed moved 90 solution energies by a mean of 0.24 eV (31% of their mean size): 22 down and 14 up by over 0.1 eV, and at worst by 2.0. It moved 88 barriers by a mean of 0.29 eV (22% of their mean size): 22 down and 24 up by over 0.1 eV, and at worst by 2.5. It moved those 15 cases' mean barriers by a mean of 0.16 eV (12% of their mean size). Going from the one k-point to the mesh moved 1309 barriers of voids and vacancies by a mean of 0.05 eV (5% of their mean size), and a 3×3×3 mesh then moved 16 voids' barriers by a mean of 0.02 eV (1% of their mean size). VASP's r²SCAN, on the same structures, differed from 23 barriers by a mean of 0.005 eV (0.5% of their mean size). The test of a top's order left 13 voids' barriers unchanged, 12 of them in metallic glasses. Three more, in trial cells of nitrides, gave no comparison, as the repeat found a lower start. No larger cell was tried.", "the_host": {"cells": "3 periodic cells with no surface, chosen from four or five for a low energy and no strong Bragg peak, though so small a cell can be partly ordered or demixed. Learned potentials quenched them from the melt (NEP89, under 1 GPa, at about 2 and 40 K/ps). The learned PET-MAD-S 1.6 annealed each briefly and kept whichever of 500 or more local disturbances, swaps of unlike atoms among them, lowered it, and r²SCAN relaxed it to about zero stress. Such a glass can still settle further, and a deposited film can be more porous, less pure or crystalline.", "atoms_in_a_cell": {"P": 20, "Ru": 80}, "in_r²SCAN_without_spin": {"density_g_cm3": 10.66, "one_cell's_rough_bulk_modulus_GPa": 290, "states_at_the_Fermi_level_per_eV_and_atom": 0.82, "mean_Bader_charges_e": {"P": -0.18, "Ru": 0.04}}}, "over_the_voids": {"solution_energy_eV": {"count": 6, "mean": {"r²SCAN": 1.91, "PBEsol": 2.1, "RPBE": 2.02}, "r²SCAN's_range": [1.59, 2.36], "r²SCAN's_standard_error": 0.13, "methods'_agreement_beyond_0.05_eV": {"on_each_member's_sign": {"agree": 6, "disagree": 0}, "on_each_pair's_order": {"agree": 11, "disagree": 1, "too_close_to_tell": 3}}}, "barrier_eV": {"count": 6, "mean": {"r²SCAN": 2.01, "PBEsol": 2.07, "RPBE": 1.9}, "r²SCAN's_range": [1.1], "r²SCAN's_standard_error": 0.26, "methods'_agreement_beyond_0.05_eV": {"on_each_member's_sign": {"agree": 6, "disagree": 0}, "on_each_pair's_order": {"agree": 14, "disagree": 0, "too_close_to_tell": 1}}}, "top_over_the_element_eV": {"count": 6, "mean": {"r²SCAN": 3.92, "PBEsol": 4.17, "RPBE": 3.92}, "r²SCAN's_range": [2.96, 4.81], "r²SCAN's_standard_error": 0.26, "methods'_agreement_beyond_0.05_eV": {"on_each_member's_sign": {"agree": 6, "disagree": 0}, "on_each_pair's_order": {"agree": 14, "disagree": 1}}}}, "voids": [{"cell": 1, "took_the_site_of_a_host_atom": "Ru", "solution_energy_eV": {"r²SCAN": 1.59, "PBEsol": 1.9, "RPBE": 1.72}, "end_over_start_eV": {"PBEsol": 2.38}, "log10_of_the_hop's_rate_per_s": {"100 °C": {"r²SCAN": -24.7, "PBEsol": -27.3, "RPBE": -23.8, "spread": 3.5}, "400 °C": {"r²SCAN": -7.7, "PBEsol": -9.1, "RPBE": -7.2, "spread": 1.9}}, "in_r²SCAN": {"start's_distance_from_the_void_Å": 1.9, "at_the_start": {"neighbours": {"P": {"count": 3, "shortest_Å": 2.57, "mean_Å": 2.73}, "Ru": {"count": 11, "shortest_Å": 2.69, "mean_Å": 2.95}}, "charge_e": 0.76, "volume_Å³": 6.6, "moment_μB": 0.0, "atoms_near": "P 0.29 -2.17 -1.35; P -0.80 1.54 1.93; Ru 2.10 -0.78 -1.50; Ru 2.12 -0.96 1.38; Ru -2.51 0.38 0.94; Ru -1.26 2.35 -0.51; Ru 1.09 2.42 0.71; Ru -1.93 -1.81 -1.04; Ru -0.47 -0.24 -2.85; Ru -0.13 -2.51 1.64; P 2.84 0.91 0.47; Ru -2.87 0.47 -1.64; Ru -1.04 -0.56 3.18; Ru 1.12 0.90 3.12; P -0.53 2.02 -2.73"}, "host_atoms_displaced_over_1_Å_at_the_start": {"P": 1, "Ru": 4}, "rise_in_the_cell's_pressure_on_insertion_GPa": 4.23, "estimated_change_at_a_relaxed_volume_eV": {"solution_energy": -0.27, "barrier": -0.19}, "at_the_top": {"neighbours": {"P": {"count": 2, "shortest_Å": 2.39, "mean_Å": 2.7}, "Ru": {"count": 10, "shortest_Å": 2.33, "mean_Å": 2.95}}, "charge_e": 0.74, "volume_Å³": 6.6, "moment_μB": 0.0, "atoms_near": "Ru 0.81 -2.17 -0.17; P -0.21 2.33 0.46; Ru -2.03 1.32 -0.50; Ru 2.62 -0.12 -0.11; Ru 1.61 1.63 1.71; Ru -1.18 -1.00 -2.47; Ru -2.41 -1.35 1.01; Ru -1.71 0.82 2.30; P 1.04 -1.36 -2.49; Ru 1.74 -0.94 2.68; P -2.19 -2.48 -1.01; Ru 1.73 2.91 -0.77; Ru -0.70 -1.26 3.24"}, "moving_most_across_the_top": "the guest", "at_the_end": {"neighbours": {"P": {"count": 3, "shortest_Å": 2.52, "mean_Å": 2.81}, "Ru": {"count": 11, "shortest_Å": 2.42, "mean_Å": 2.86}}, "charge_e": 0.74, "volume_Å³": 6.1, "moment_μB": 0.0}, "jump_Å": 2.87, "neighbours_left_behind": 7, "other_atoms_that_moved_over_1_Å": ["Ru 1.8", "Ru 1.7", "P 1.6", "P 1.5", "Ru 1.1", "Ru 1.0"], "band": [[0.0, 0.0], [0.1, 0.01], [0.3, 0.41], [0.5, 1.03], [0.4, 1.73], [0.3, 1.79], [0.8, 2.24], [1.8, 2.9], [2.6, 2.55], [2.8, 2.61], [2.9, 2.3]], "other_bands'_tops_eV": ["3.28", "4.14 (unfinished)"], "proposed_paths_that_gave_no_band": 1, "moved_with_spin": false, "rise_in_the_cell's_pressure_from_start_to_top_GPa": 1.33}}, {"cell": 1, "solution_energy_eV": {"r²SCAN": 2.23, "PBEsol": 2.47, "RPBE": 2.45}, "barrier_eV": {"r²SCAN": 1.48, "PBEsol": 1.58, "RPBE": 1.37}, "top_over_the_element_eV": {"r²SCAN": 3.71, "PBEsol": 4.04, "RPBE": 3.82}, "end_over_start_eV": {"r²SCAN": 0.28, "PBEsol": 0.35, "RPBE": 0.2}, "log10_of_the_hop's_rate_per_s": {"100 °C": {"r²SCAN": -7.1, "PBEsol": -8.4, "RPBE": -5.6, "spread": 2.8}, "400 °C": {"r²SCAN": 2.0, "PBEsol": 1.3, "RPBE": 2.9, "spread": 1.6}}, "in_r²SCAN": {"start's_distance_from_the_void_Å": 0.6, "at_the_start": {"neighbours": {"P": {"count": 3, "shortest_Å": 2.43, "mean_Å": 2.67}, "Ru": {"count": 10, "shortest_Å": 2.49, "mean_Å": 2.76}}, "charge_e": 0.74, "volume_Å³": 5.8, "moment_μB": 0.0}, "host_atoms_displaced_over_1_Å_at_the_start": {"P": 1, "Ru": 1}, "rise_in_the_cell's_pressure_on_insertion_GPa": 3.18, "estimated_change_at_a_relaxed_volume_eV": {"solution_energy": -0.15, "barrier": -0.15}, "at_the_top": {"neighbours": {"P": {"count": 3, "shortest_Å": 2.53, "mean_Å": 2.69}, "Ru": {"count": 10, "shortest_Å": 2.35, "mean_Å": 2.89}}, "charge_e": 0.73, "volume_Å³": 6.0, "moment_μB": 0.0}, "moving_most_across_the_top": "the guest", "at_the_end": {"neighbours": {"P": {"count": 1, "shortest_Å": 2.58, "mean_Å": 2.58}, "Ru": {"count": 10, "shortest_Å": 2.51, "mean_Å": 2.71}}, "charge_e": 0.72, "volume_Å³": 6.0, "moment_μB": 0.0}, "jump_Å": 3.17, "neighbours_left_behind": 8, "other_atoms_that_moved_over_1_Å": ["P 2.5", "Ru 1.1"], "band": [[0.0, 0.0], [0.1, 0.26], [0.4, 0.92], [0.8, 1.28], [1.4, 1.36], [2.0, 1.12], [2.6, 0.86], [3.0, 0.55], [3.1, 0.25], [3.1, 0.19], [3.2, 0.26]], "band's_warnings": ["neb_end_point"], "other_bands'_tops_eV": ["1.38", "1.72 (unfinished)", "1.80 (unfinished)", "1.61 (unfinished)", "1.85 (unfinished)"], "moved_with_spin": false, "rise_in_the_cell's_pressure_from_start_to_top_GPa": 1.29}}, {"cell": 2, "solution_energy_eV": {"r²SCAN": 1.59, "PBEsol": 1.86, "RPBE": 1.69}, "barrier_eV": {"r²SCAN": 1.98, "PBEsol": 1.97, "RPBE": 1.84}, "top_over_the_element_eV": {"r²SCAN": 3.57, "PBEsol": 3.83, "RPBE": 3.53}, "end_over_start_eV": {"r²SCAN": 1.63, "PBEsol": 1.67, "RPBE": 1.53}, "log10_of_the_hop's_rate_per_s": {"100 °C": {"r²SCAN": -13.9, "PBEsol": -13.7, "RPBE": -12.0, "spread": 1.9}, "400 °C": {"r²SCAN": -1.7, "PBEsol": -1.6, "RPBE": -0.7, "spread": 1.0}}, "in_r²SCAN": {"start's_distance_from_the_void_Å": 0.9, "at_the_start": {"neighbours": {"P": {"count": 3, "shortest_Å": 2.55, "mean_Å": 2.7}, "Ru": {"count": 12, "shortest_Å": 2.57, "mean_Å": 2.96}}, "charge_e": 0.77, "volume_Å³": 6.5, "moment_μB": 0.0}, "host_atoms_displaced_over_1_Å_at_the_start": {"P": 1, "Ru": 2}, "rise_in_the_cell's_pressure_on_insertion_GPa": 3.54, "estimated_change_at_a_relaxed_volume_eV": {"solution_energy": -0.18, "barrier": -0.19}, "at_the_top": {"neighbours": {"P": {"count": 3, "shortest_Å": 2.44, "mean_Å": 2.52}, "Ru": {"count": 11, "shortest_Å": 2.52, "mean_Å": 3.03}}, "charge_e": 0.78, "volume_Å³": 6.7, "moment_μB": 0.0, "atoms_near": "P -1.44 0.94 -1.73; P 2.31 0.60 -0.53; Ru 0.39 -1.56 1.93; P -1.93 -1.43 1.17; Ru -2.61 0.71 0.37; Ru 1.00 1.53 -2.22; Ru 2.40 -1.66 0.14; Ru 2.27 0.60 1.79; Ru -1.06 2.84 -0.60; Ru -0.83 -3.01 -0.02; Ru -2.47 -1.33 -1.49; Ru -1.59 0.44 2.81; Ru 1.67 2.87 -0.06; P 0.64 0.30 3.31; Ru -0.49 -0.48 -3.34"}, "moving_most_across_the_top": "the guest", "at_the_end": {"neighbours": {"P": {"count": 5, "shortest_Å": 2.56, "mean_Å": 2.72}, "Ru": {"count": 10, "shortest_Å": 2.66, "mean_Å": 2.95}}, "charge_e": 0.77, "volume_Å³": 6.4, "moment_μB": 0.0}, "jump_Å": 3.0, "neighbours_left_behind": 9, "other_atoms_that_moved_over_1_Å": ["Ru 2.6", "Ru 2.3", "P 2.1"], "band": [[0.0, 0.0], [0.2, 0.15], [0.6, 0.63], [0.9, 1.23], [1.0, 1.69], [0.9, 1.69], [0.9, 1.68], [1.1, 1.73], [2.0, 1.98], [2.9, 1.75], [3.0, 1.6]], "other_bands'_tops_eV": ["3.15 (unfinished)", "6.43 (unfinished)", "2.25 (unfinished)"], "moved_with_spin": false, "rise_in_the_cell's_pressure_from_start_to_top_GPa": 1.53}}, {"cell": 2, "took_the_site_of_a_host_atom": "Ru", "solution_energy_eV": {"r²SCAN": 2.36, "PBEsol": 2.43, "RPBE": 2.28}, "barrier_eV": {"r²SCAN": 2.45, "PBEsol": 2.62, "RPBE": 2.4}, "top_over_the_element_eV": {"r²SCAN": 4.81, "PBEsol": 5.05, "RPBE": 4.68}, "end_over_start_eV": {"r²SCAN": 2.03, "PBEsol": 2.36, "RPBE": 2.02}, "log10_of_the_hop's_rate_per_s": {"100 °C": {"r²SCAN": -20.2, "PBEsol": -22.5, "RPBE": -19.5, "spread": 3.0}, "400 °C": {"r²SCAN": -5.2, "PBEsol": -6.5, "RPBE": -4.8, "spread": 1.7}}, "in_r²SCAN": {"start's_distance_from_the_void_Å": 1.4, "at_the_start": {"neighbours": {"P": {"count": 3, "shortest_Å": 2.67, "mean_Å": 2.82}, "Ru": {"count": 11, "shortest_Å": 2.73, "mean_Å": 3.01}}, "charge_e": 0.78, "volume_Å³": 7.1, "moment_μB": 0.0, "atoms_near": "P 0.48 1.01 -2.43; Ru -1.05 -2.51 0.10; Ru 1.47 2.22 -0.66; Ru -1.81 -0.96 1.88; Ru 0.45 1.97 2.06; P -2.11 -1.22 -1.55; P -0.68 2.81 -0.30; Ru 2.31 -1.81 0.29; Ru 2.24 -0.44 -1.92; Ru 0.85 -1.79 2.30; Ru -2.70 1.68 0.18; P -1.83 1.35 2.24; Ru 3.08 0.74 0.69; Ru -1.89 0.89 -2.51; Ru -0.21 -1.37 -2.99"}, "host_atoms_displaced_over_1_Å_at_the_start": {"P": 2, "Ru": 6}, "rise_in_the_cell's_pressure_on_insertion_GPa": 3.62, "estimated_change_at_a_relaxed_volume_eV": {"solution_energy": -0.19, "barrier": -0.12}, "at_the_top": {"neighbours": {"P": {"count": 4, "shortest_Å": 2.54, "mean_Å": 2.67}, "Ru": {"count": 9, "shortest_Å": 2.52, "mean_Å": 2.86}}, "charge_e": 0.76, "volume_Å³": 6.4, "moment_μB": 0.0, "atoms_near": "Ru 1.13 -2.23 0.33; P 0.23 2.53 -0.06; Ru -1.87 1.68 0.74; P 1.55 0.50 -2.12; P -0.98 -2.41 -0.67; P -1.12 0.45 2.50; Ru 2.29 1.57 -0.22; Ru -0.90 -1.81 1.93; Ru 0.49 -1.58 -2.25; Ru -1.39 0.38 -2.42; Ru 0.96 1.49 2.21; Ru -2.81 -1.32 0.08; Ru 2.97 -1.14 -1.24"}, "moving_most_across_the_top": "Ru, 2.5 Å from the guest", "at_the_end": {"neighbours": {"P": {"count": 3, "shortest_Å": 2.52, "mean_Å": 2.67}, "Ru": {"count": 13, "shortest_Å": 2.54, "mean_Å": 3.03}}, "charge_e": 0.76, "volume_Å³": 6.4, "moment_μB": 0.0}, "jump_Å": 2.68, "neighbours_left_behind": 8, "other_atoms_that_moved_over_1_Å": ["Ru 2.7", "P 1.9", "P 1.3", "Ru 1.1"], "band": [[0.0, 0.0], [0.2, 0.19], [0.6, 1.06], [1.1, 2.3], [1.5, 2.21], [1.6, 2.2], [1.7, 2.15], [2.1, 1.98], [2.7, 1.98], [2.7, 1.82], [2.7, 1.79]], "other_bands'_tops_eV": ["4.49 (unfinished)"], "moved_with_spin": false, "rise_in_the_cell's_pressure_from_start_to_top_GPa": 0.99}}, {"cell": 3, "doubts": ["Some of these results are doubtful; see the notes after them."], "solution_energy_eV": {"r²SCAN": 1.83, "PBEsol": 1.95, "RPBE": 1.92}, "barrier_eV": {"r²SCAN": 2.24, "PBEsol": 2.02, "RPBE": 2.08}, "top_over_the_element_eV": {"r²SCAN": 4.07, "PBEsol": 3.97, "RPBE": 4.0}, "end_over_start_eV": {"r²SCAN": 1.3, "PBEsol": 1.14, "RPBE": 1.22}, "log10_of_the_hop's_rate_per_s": {"100 °C": {"r²SCAN": -17.4, "PBEsol": -14.4, "RPBE": -15.2, "spread": 3.0}, "400 °C": {"r²SCAN": -3.6, "PBEsol": -2.0, "RPBE": -2.4, "spread": 1.6}}, "in_r²SCAN": {"start's_distance_from_the_void_Å": 1.4, "at_the_start": {"neighbours": {"P": {"count": 4, "shortest_Å": 2.66, "mean_Å": 2.78}, "Ru": {"count": 12, "shortest_Å": 2.66, "mean_Å": 3.04}}, "charge_e": 0.78, "volume_Å³": 6.7, "moment_μB": 0.0}, "host_atoms_displaced_over_1_Å_at_the_start": {"P": 4, "Ru": 5}, "rise_in_the_cell's_pressure_on_insertion_GPa": 3.28, "estimated_change_at_a_relaxed_volume_eV": {"solution_energy": -0.16, "barrier": -0.02}, "at_the_top": {"neighbours": {"P": {"count": 4, "shortest_Å": 2.65, "mean_Å": 2.82}, "Ru": {"count": 9, "shortest_Å": 2.52, "mean_Å": 2.86}}, "charge_e": 0.75, "volume_Å³": 6.4, "moment_μB": 0.0, "atoms_near": "Ru -0.52 -0.14 -2.47; Ru 1.76 0.61 1.72; P -0.68 0.30 2.54; P 1.46 2.24 0.13; Ru 1.44 -1.82 -1.36; Ru -1.11 -1.86 1.60; Ru -0.74 2.56 -0.38; Ru -2.75 -0.19 0.14; P 2.51 -1.22 0.59; Ru -1.20 -2.51 -0.97; P 1.78 0.08 -2.52; Ru 1.26 2.31 -2.19; Ru -2.25 1.88 1.80"}, "moving_most_across_the_top": "Ru, 2.5 Å from the guest", "at_the_end": {"neighbours": {"P": {"count": 3, "shortest_Å": 2.54, "mean_Å": 2.65}, "Ru": {"count": 9, "shortest_Å": 2.63, "mean_Å": 2.92}}, "charge_e": 0.76, "volume_Å³": 6.6, "moment_μB": 0.0}, "jump_Å": 2.62, "neighbours_left_behind": 11, "other_atoms_that_moved_over_1_Å": ["Ru 2.3", "P 1.5", "Ru 1.5", "Ru 1.5", "Ru 1.1", "Ru 1.0"], "band": [[0.0, 0.0], [0.3, 0.57], [1.2, 0.3], [1.7, 0.54], [2.7, 2.09], [3.0, 2.21], [2.6, 1.32]], "band's_warnings": ["neb_end_point"], "other_bands'_tops_eV": ["2.23", "2.38 (to no well)"], "moved_with_spin": false, "rise_in_the_cell's_pressure_from_start_to_top_GPa": 0.18}, "notes_on_the_results": {"doubts": ["The motion across the top is chiefly that of other atoms, so the barrier of the hopping atom's own step may differ."]}}, {"cell": 3, "took_the_site_of_a_host_atom": "Ru", "solution_energy_eV": {"r²SCAN": 1.86, "PBEsol": 2.01, "RPBE": 2.04}, "barrier_eV": {"r²SCAN": 1.1, "PBEsol": 1.23, "RPBE": 1.0}, "top_over_the_element_eV": {"r²SCAN": 2.96, "PBEsol": 3.24, "RPBE": 3.04}, "end_over_start_eV": {"r²SCAN": 0.95, "PBEsol": 1.17, "RPBE": 0.91}, "log10_of_the_hop's_rate_per_s": {"100 °C": {"r²SCAN": -1.9, "PBEsol": -3.7, "RPBE": -0.6, "spread": 3.1}, "400 °C": {"r²SCAN": 4.9, "PBEsol": 3.9, "RPBE": 5.7, "spread": 1.8}}, "in_r²SCAN": {"start's_distance_from_the_void_Å": 1.6, "at_the_start": {"neighbours": {"P": {"count": 3, "shortest_Å": 2.7, "mean_Å": 2.81}, "Ru": {"count": 11, "shortest_Å": 2.57, "mean_Å": 2.86}}, "charge_e": 0.75, "volume_Å³": 6.3, "moment_μB": 0.0, "atoms_near": "Ru -0.14 2.44 0.78; Ru -0.80 -0.19 -2.45; Ru 1.06 -2.23 -0.88; Ru 0.28 0.54 2.62; P 2.68 -0.32 -0.01; Ru 1.62 -1.47 1.62; P -2.72 -0.17 -0.55; Ru -2.15 0.81 1.58; Ru -1.91 -2.16 0.23; P -0.07 1.98 -2.18; Ru 2.01 -0.20 -2.31; Ru -2.16 1.90 -1.07; Ru 1.77 2.36 -0.97; Ru -1.12 -1.78 2.61"}, "host_atoms_displaced_over_1_Å_at_the_start": {"P": 1, "Ru": 2}, "rise_in_the_cell's_pressure_on_insertion_GPa": 2.73, "estimated_change_at_a_relaxed_volume_eV": {"solution_energy": -0.11, "barrier": -0.19}, "at_the_top": {"neighbours": {"P": {"count": 2, "shortest_Å": 2.39, "mean_Å": 2.66}, "Ru": {"count": 10, "shortest_Å": 2.51, "mean_Å": 2.93}}, "charge_e": 0.75, "volume_Å³": 6.7, "moment_μB": 0.0, "atoms_near": "P 1.27 -2.02 -0.15; Ru 0.23 1.81 -1.72; Ru -1.83 1.69 0.31; Ru -1.46 -0.22 2.12; Ru 2.57 -0.27 -0.80; Ru -0.36 -2.38 1.43; P -1.68 0.81 -2.26; Ru 0.96 -0.67 2.88; Ru 0.19 -1.03 -3.00; Ru 2.34 1.57 1.50; Ru -0.17 2.25 2.41; Ru -0.58 -3.09 -1.22; P -0.37 3.52 -0.01"}, "moving_most_across_the_top": "the guest", "at_the_end": {"neighbours": {"P": {"count": 4, "shortest_Å": 2.55, "mean_Å": 2.9}, "Ru": {"count": 10, "shortest_Å": 2.61, "mean_Å": 2.94}}, "charge_e": 0.76, "volume_Å³": 6.7, "moment_μB": 0.0}, "jump_Å": 2.58, "neighbours_left_behind": 7, "other_atoms_that_moved_over_1_Å": ["Ru 1.6", "Ru 1.2", "Ru 1.2", "P 1.1", "Ru 1.0"], "band": [[0.0, 0.0], [0.1, 0.37], [0.2, 0.76], [0.2, 0.67], [0.5, 0.46], [1.9], [2.6, 0.61]], "other_bands'_tops_eV": ["1.01", "1.47 (unfinished)", "2.59 (unfinished)"], "moved_with_spin": false, "rise_in_the_cell's_pressure_from_start_to_top_GPa": 1.8}}], "run_times": ["a search for paths on the learned potential PET-MAD-S 1.6 (101 atoms): 6,275 s on 16 vCPUs (AMD EPYC).", "r²SCAN relaxations and elastic bands in our DFT code, for a guest in a void, 12 runs (101 atoms): 27 to 152 s each on one H100.", "searches for saddles and their ends with a learned potential, and not DFT, 6 runs (101 atoms): 48 to 149 s each on one shared H100.", "searches for lower electronic states, and single points in r²SCAN, PBEsol and RPBE, in our DFT code, 7 runs (100 to 101 atoms): 36 to 108 s each on one H100.", "r²SCAN relaxation of an element's crystal in our DFT code (1 atoms): 8 s on 8 vCPUs (AMD EPYC).", "PBEsol relaxation of an element's crystal in our DFT code (1 atoms): 6 s on 8 vCPUs (AMD EPYC).", "RPBE relaxation of an element's crystal in our DFT code (1 atoms): 7 s on 8 vCPUs (AMD EPYC).", "searches for lower electronic states, and single points in r²SCAN, PBEsol and RPBE, in our DFT code, 2 runs (100 atoms): 35 to 36 s each on one H200."]}